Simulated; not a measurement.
{"formula": "KNbOBr2Cl2", "space_group": "C2", "property": "Bader charges", "method": {"name": "r²SCAN+rVV10, with Bader's analysis of the density", "program": "our DFT code", "known_error": "In our tests on over 100 crystals, our DFT code's and VASP's mean charges of an element differed by 0.01 e in the median, and by about 0.3 e at most, in perchlorates, where our DFT code's match a calculation with all the electrons."}, "notes": ["A Bader charge is not an oxidation state: in a salt it's usually smaller, and in an alloy it also counts how the atoms share the space.", "Our own script averages the atoms' charges, and gives any maximum of the density on a bond between two like atoms of a non-metal or metalloid to those atoms.", "The remaining notes are on the crystal's structure and ground state.", "The gap of a halide in r²SCAN+rVV10 is typically 25 to 35% too narrow, by our tests."], "values": {"mean_charges_e": {"K": 0.86, "Nb": 2.51, "O": -1.05, "Br": -0.55, "Cl": -0.61}, "mean_basin_volumes_Å3": {"K": 20.5, "Nb": 10.8, "O": 15.1, "Br": 35.4, "Cl": 30.8}}, "structure": {"cell": {"a": 12.692, "b": 3.994, "c": 7.377, "beta": 107.08}, "sites": [["K", "2a", 0, 0, 0], ["Nb", "2b", 0, 0.4368, 0.5], ["O", "2b", 0, 0.9961, 0.5], ["Br", "4c", 0.1526, 0.5066, 0.8126], ["Cl", "4c", 0.1332, 0.5051, 0.3309]], "relaxed_in": "r²SCAN+rVV10", "starting_structure": "a calculated one from the Open Quantum Materials Database"}, "ground_state": {"method": "r²SCAN+rVV10", "program": "our DFT code", "energy_above_hull_meV_per_atom": 1, "magnetic_order": "none"}, "run_times": {"this_property": ["Our DFT code, r²SCAN+rVV10 single point with Bader charges (7 atoms, 225 k-points): 50 s on 4 vCPUs (Intel Xeon)."]}}